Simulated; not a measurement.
{"formula": "KNaLi2(SO4)2", "space_group": "P2_12_12_1", "property": "effective masses", "method": {"name": "r²SCAN without spin–orbit coupling or phonons, as the bare bands' conductivity masses, averaged over each edge's carriers at 300 K", "program": "The DFT code and BoltzTraP2 26.3.1", "known_error": "We have no test on bands as narrow as its holes', whose masses depend strongly on the functional, and whose real carriers often hop as small polarons, while in our tests the electrons' masses of 12 semiconductors were 8% off HSE06's."}, "notes": ["A carrier's mass is the harmonic mean over directions.", "The distance to the next band is the least at one k-point, among the states within 0.1 eV of the edge.", "Values are capped at 50 mₑ. A heavier mass is only rough, and the interpolation's noise can make it far too light.", "Coordinates of k are in the reciprocal axes of the conventional cell.", "The remaining notes are on the crystal's structure and ground state.", "The gap in r²SCAN is typically 20 to 30% too narrow, by our tests."], "structure": {"cell": {"a": 4.918, "b": 7.747, "c": 18.937}, "sites": [["K", "4a", 0.0014, 0.0539, 0.072], ["Na", "4a", 0.0169, 0.2524, 0.2746], ["Li", "4a", 0.0068, 0.7457, 0.9097], ["Li", "4a", 0.0363, 0.1014, 0.8604], ["S", "4a", 0.0091, 0.549, 0.0589], ["S", "4a", 0.0342, 0.9675, 0.7077], ["O", "4a", 0.0189, 0.0702, 0.5183], ["O", "4a", 0.1078, 0.2004, 0.4042], ["O", "4a", 0.1335, 0.8091, 0.6718], ["O", "4a", 0.1317, 0.8897, 0.419], ["O", "4a", 0.1323, 0.1209, 0.6682], ["O", "4a", 0.1523, 0.9731, 0.7795], ["O", "4a", 0.1955, 0.4628, 0.5763], ["O", "4a", 0.2336, 0.532, 0.2896]], "relaxed_in": "r²SCAN", "starting_structure": "a calculated one from the Materials Project"}, "values": {"electron_mass_mₑ": 0.6, "electron_masses_by_direction_mₑ": {"along b": 0.58, "along a": 0.59, "along c": 0.64}, "electron_density_of_states_mass_mₑ": 0.6, "effective_density_of_conduction_states_at_300_K_per_cm3": 1.2e+19, "conduction_bottom_at": "Γ", "distance_to_the_next_conduction_band_eV": 0.15, "hole_mass_mₑ": 10, "hole_masses_by_direction_mₑ": {"along b": 3.7, "along a": "over 50", "along c": "over 50"}, "hole_density_of_states_mass_mₑ": 13, "effective_density_of_valence_states_at_300_K_per_cm3": 1.2e+21, "valence_top_at": "zone-boundary point k = (0.5, 0, 0.5)", "distance_to_the_next_valence_band_eV": 0.0}, "ground_state": {"method": "r²SCAN", "program": "dft", "energy_above_hull_meV_per_atom": 0, "magnetic_order": "none"}, "notes_on_the_results": {"notes": ["Holes, whose edge lies at the zone-boundary point k = (0.5, 0, 0.5): 3.69 mₑ along b, 77 along a and 160 along c, with a harmonic mean of 10.3. Their density-of-states mass, with all bands and valleys, is 13.0 mₑ. Two bands meet at the edge, to within 5 meV."]}, "run_times": {"this_property": ["r²SCAN single point with band energies, 7 runs (56 atoms, 18 k-points): from 12 s (bands at 1 k-point) to 5.3 min (bands at 320 k-points) on 16 vCPUs (AMD EPYC), summing to 15 min.", "BoltzTraP2, band interpolation and Boltzmann transport (56 atoms, 22 bands, 278 irreducible k-points): 10 s on 4 vCPUs (Intel Xeon).", "Together these used 4.0 vCPU-hours."]}}